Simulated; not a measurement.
{"series": "Pt adatoms on Cu(100), under strain", "what_changes": "the biaxial strain", "about": "These values are gathered from the members' own records, and the series may have further members that aren't given here. A pair of members is compared in the methods that have both. The methods disagree on it if two put it in opposite orders, each by more than any stated margin, and it's otherwise too close to tell if one is within that margin. Signs are counted likewise. A percentage is null where the mean size is within the margin. Agreement between methods doesn't show that they're right.", "quantities": [{"quantity": "barrier for hopping, in the easiest direction, in eV", "methods_and_checks": [{"for": ["3% of biaxial compression", "1.5% of biaxial compression", "1.5% of biaxial tension", "3% of biaxial tension"], "about": "Plane-wave PAW in the DFT code. Sites and paths were searched on a learned potential that was corrected to each member's first method, and were converged in every semilocal one, while any hybrid's values are single points. A barrier for hopping is the highest saddle on the lowest route that was found from the adatom's lowest site to a copy of it, less that site's energy. On flat faces, mostly of metals, r²SCAN+rVV10's barriers have a median error of 26% against 87 measurements, which misses our mark of 20%. No strained, capped, alloyed or partly covered metal was among them."}, {"for": ["no strain"], "about": "Plane-wave PAW in the DFT code. Sites and paths were searched on a learned potential that was corrected to each member's first method, and were converged in every semilocal one, while any hybrid's values are single points. A barrier for hopping is the highest saddle on the lowest route that was found from the adatom's lowest site to a copy of it, less that site's energy. On flat faces, mostly of metals, r²SCAN+rVV10's barriers have a median error of 26% against 87 measurements, which misses our mark of 20%."}], "members": [{"member": "3% of biaxial compression", "r²SCAN+rVV10": 0.906, "PBEsol": 0.91, "RPBE": 0.82}, {"member": "1.5% of biaxial compression", "r²SCAN+rVV10": 0.964, "PBEsol": 0.967, "RPBE": 0.868}, {"member": "no strain", "r²SCAN+rVV10": 1.019, "PBEsol": 1.022, "RPBE": 0.913}, {"member": "1.5% of biaxial tension", "r²SCAN+rVV10": 1.069, "PBEsol": 1.071, "RPBE": 0.95}, {"member": "3% of biaxial tension", "r²SCAN+rVV10": 1.114, "PBEsol": 1.115, "RPBE": 0.981}], "agreement": {"margin": 0.02, "all methods": {"on_each_member's_sign": {"agree": 5, "disagree": 0}, "on_each_pair's_order": {"agree": 10, "disagree": 0}}, "PBEsol against r²SCAN+rVV10": {"on_each_member's_sign": {"agree": 5, "disagree": 0}, "on_each_pair's_order": {"agree": 10, "disagree": 0}, "mean_difference": 0.0026, "mean_absolute_difference_as_percent_of_the_mean_size": 0.3, "mean_absolute_difference_in_changes_between_members_as_percent_of_their_mean_size": 1.3}, "RPBE against r²SCAN+rVV10": {"on_each_member's_sign": {"agree": 5, "disagree": 0}, "on_each_pair's_order": {"agree": 10, "disagree": 0}, "mean_difference": -0.108, "mean_absolute_difference_as_percent_of_the_mean_size": 10.6, "mean_absolute_difference_in_changes_between_members_as_percent_of_their_mean_size": 22.5}}}, {"quantity": "adsorption energy, in eV", "methods_and_checks": ["Plane-wave PAW in the DFT code. Sites and paths were searched on a learned potential that was corrected to each member's first method, and were converged in every semilocal one, while any hybrid's values are single points. An adsorption energy is from the clean slab and the free atom, and is negative where the atom binds. Against 26 measured adsorption energies of metal atoms, nearly all on metals, r²SCAN+rVV10's median error is 26% (0.53 eV; always guessing the measured median gives 15%), and it binds too strongly in 21. That misses our mark of 10%."], "members": [{"member": "3% of biaxial compression", "r²SCAN+rVV10": -5.348, "PBEsol": -5.525, "RPBE": -4.367}, {"member": "1.5% of biaxial compression", "r²SCAN+rVV10": -5.382, "PBEsol": -5.56, "RPBE": -4.364}, {"member": "no strain", "r²SCAN+rVV10": -5.408, "PBEsol": -5.588, "RPBE": -4.388}, {"member": "1.5% of biaxial tension", "r²SCAN+rVV10": -5.461, "PBEsol": -5.642, "RPBE": -4.429}, {"member": "3% of biaxial tension", "r²SCAN+rVV10": -5.502, "PBEsol": -5.685, "RPBE": -4.464}], "agreement": {"margin": 0.02, "all methods": {"on_each_member's_sign": {"agree": 5, "disagree": 0}, "on_each_pair's_order": {"agree": 9, "disagree": 0, "too_close_to_tell": 1}}, "PBEsol against r²SCAN+rVV10": {"on_each_member's_sign": {"agree": 5, "disagree": 0}, "on_each_pair's_order": {"agree": 10, "disagree": 0}, "mean_difference": -0.18, "mean_absolute_difference_as_percent_of_the_mean_size": 3.3, "mean_absolute_difference_in_changes_between_members_as_percent_of_their_mean_size": 3.9}, "RPBE against r²SCAN+rVV10": {"on_each_member's_sign": {"agree": 5, "disagree": 0}, "on_each_pair's_order": {"agree": 9, "disagree": 0, "too_close_to_tell": 1}, "mean_difference": 1.02, "mean_absolute_difference_as_percent_of_the_mean_size": 18.8, "mean_absolute_difference_in_changes_between_members_as_percent_of_their_mean_size": 33.1}}}, {"quantity": "barrier for exchange with a surface atom, in eV", "methods_and_checks": [{"for": ["1.5% of biaxial compression", "1.5% of biaxial tension", "3% of biaxial tension"], "about": "Plane-wave PAW in the DFT code. Sites and paths were searched on a learned potential that was corrected to each member's first method, and were converged in every semilocal one, while any hybrid's values are single points. In an exchange the adatom takes a surface atom's place, and that atom becomes the adatom. On flat faces, mostly of metals, r²SCAN+rVV10's barriers have a median error of 26% against 87 measurements, which misses our mark of 20%. No strained, capped, alloyed or partly covered metal was among them."}, {"for": ["no strain"], "about": "Plane-wave PAW in the DFT code. Sites and paths were searched on a learned potential that was corrected to each member's first method, and were converged in every semilocal one, while any hybrid's values are single points. In an exchange the adatom takes a surface atom's place, and that atom becomes the adatom. On flat faces, mostly of metals, r²SCAN+rVV10's barriers have a median error of 26% against 87 measurements, which misses our mark of 20%."}], "members": [{"member": "1.5% of biaxial compression", "r²SCAN+rVV10": 0.973, "PBEsol": 0.972, "RPBE": 0.854}, {"member": "no strain", "r²SCAN+rVV10": 0.805, "PBEsol": 0.798, "RPBE": 0.709}, {"member": "1.5% of biaxial tension", "r²SCAN+rVV10": 0.642, "PBEsol": 0.631, "RPBE": 0.57}, {"member": "3% of biaxial tension", "r²SCAN+rVV10": 0.51, "PBEsol": 0.491, "RPBE": 0.455}], "agreement": {"margin": 0.02, "all methods": {"on_each_member's_sign": {"agree": 4, "disagree": 0}, "on_each_pair's_order": {"agree": 6, "disagree": 0}}, "PBEsol against r²SCAN+rVV10": {"on_each_member's_sign": {"agree": 4, "disagree": 0}, "on_each_pair's_order": {"agree": 6, "disagree": 0}, "mean_difference": -0.0095, "mean_absolute_difference_as_percent_of_the_mean_size": 1.3, "mean_absolute_difference_in_changes_between_members_as_percent_of_their_mean_size": 3.7}, "RPBE against r²SCAN+rVV10": {"on_each_member's_sign": {"agree": 4, "disagree": 0}, "on_each_pair's_order": {"agree": 6, "disagree": 0}, "mean_difference": -0.0855, "mean_absolute_difference_as_percent_of_the_mean_size": 11.7, "mean_absolute_difference_in_changes_between_members_as_percent_of_their_mean_size": 13.9}}}]}